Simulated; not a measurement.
{"formula": "NiIr4ZnGa2", "space_group": "P4/mmm", "property": "magnetocrystalline anisotropy and orbital moments", "method": {"name": "r²SCAN with spin–orbit coupling, in the projected form, by second variation, summed by tetrahedra", "program": "dft", "known_error": "On 20 ferromagnetic metals in our tests, given their measured structures and orders, it had the measured easy direction for 16 and the anisotropy constant within a factor of two for 10, but another order can reverse its sign. r²SCAN has no unique form for spins that can tilt. On 60 random magnets with small cells, in the DFT code but with smearing, older PAW data and coarser k-meshes, the spin–orbit part in its multicollinear form, which we trust less, differed from the projected form's by a median of 21%, and had the other sign for 6. In the projected form, second variation came within 10% of self-consistent runs for 56 of the 58 of those that had both."}, "notes": ["With so heavy an element, second variation can be a third off a self-consistent result.", "The anisotropy is for 0 K, and includes the dipolar energy. We haven't tested the orbital moments against measurements.", "The remaining notes are on the crystal's structure and ground state.", "r²SCAN can give a metal moments that are too large, or that the real one lacks, and can choose the wrong order."], "caution": "Some of these results are doubtful; see the notes after them.", "structure": {"cell": {"a": 4.238, "c": 5.974}, "sites": [["Ni", "1a", 0, 0, 0], ["Ir", "4i", 0, 0.5, 0.2454], ["Zn", "1d", 0.5, 0.5, 0.5], ["Ga", "1b", 0, 0, 0.5], ["Ga", "1c", 0.5, 0.5, 0]], "relaxed_in": "r²SCAN", "starting_structure": "a calculated one from the Open Quantum Materials Database"}, "values": {"anisotropy_constant_MJ_per_m3": 0.36, "anisotropy_energy_meV_per_magnetic_atom": 0.24, "easy_axis": "c", "direction_is_clear_of_the_k_point_error": false, "spin_magnetisation_T": 0.22, "orbital_moments_μB": {"spins along c": {"Ni": 0.039, "Ir": 0.039}, "spins along [110]": {"Ni": 0.058, "Ir": 0.032}}}, "ground_state": {"method": "r²SCAN", "program": "dft", "energy_above_hull_meV_per_atom": 19, "magnetic_order": "ferromagnetic"}, "notes_on_the_results": {"notes": ["Spin–orbit coupling is added to the collinear state by second variation. In r²SCAN the spin moments within atomic spheres are Ni 1.16, Ir 0.24 μB.", "The easy axis comes out as c. Spins at right angles to it, along [110], cost 0.243 meV per magnetic atom more, so K = 0.363 MJ/m³, to within about 0.240 from the k-points and how they are summed. K is too near its error, so which direction is easier isn't settled.", "In meV per magnetic atom, the energy along [110] less that along c is made of +0.57 from spin–orbit coupling in second variation with smearing, −0.32 from removing the smearing and +0.00 from the dipolar fields between the atoms (without a sample's shape). Half the change in each element's spin–orbit energy is Ni −0.11, Ir +0.81, Zn −0.02, Ga −0.02. That splits what two elements cause together equally between them, and would add up to the first part if second order were exact. The shares leave out what removing the smearing adds, so they are at best a rough guide to which element causes the anisotropy.", "Orbital moments are means over a site's atoms, projected on orthogonalised (Löwdin) atomic orbitals, in second variation, and positive where parallel to the atom's spin.", "The anisotropy field 2|K|/M would be 4.1 T and the hardness 3.06, but no field, magnetic hardness or energy product is given as a value, since K's sign isn't settled.", "The dipolar part is summed over the spin density of the run without spin–orbit coupling. It leaves out each atom's field on itself, taking an atom to be all the points that lie nearest to it.", "In its projected form, r²SCAN sees the spin density only along the direction that is being tested, so a tilt of the spins away from that direction has no exchange field.", "The finest k-mesh has 15,309 points. The directions' energies are summed on it by tetrahedra, which have no smearing but converge more slowly with the k-mesh. The density, the spin and orbital moments and the elements' shares have a Gaussian smearing of 0.1 eV. The PAW data and the cutoff, of 627 eV, are the defaults of the DFT code."]}, "run_times": {"this_property": ["r²SCAN single point (8 atoms, 567 k-points, spin-polarised): 28 s on 4 vCPUs (Intel Xeon).", "NumPy and SciPy, dipolar sum over the spin density: 4 s on 4 vCPUs (Intel Xeon).", "r²SCAN single point with force-theorem magnetic anisotropy, continued from the converged state, 2 runs (8 atoms, 567 k-points, spin-polarised): 3.7 min (4,536-point k-mesh for the non-self-consistent bands) and 7.5 min (15,309-point k-mesh for the non-self-consistent bands) on 4 vCPUs (Intel Xeon).", "Together these used 47 vCPU-minutes."]}}